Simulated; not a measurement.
{"formula": "BiSb4S8", "space_group": "F-43m", "property": "orbital make-up of the electronic states", "method": {"name": "r²SCAN+rVV10, with Löwdin's projections of the states", "program": "our DFT code", "known_error": "In our tests on 61 crystals, our DFT code and VASP agreed within 0.05 eV on a centre and 1 point on a share nine times in ten, but another choice of orbitals often changes a share by 10 to 60% of itself, and typically moves a centre by 0.1 eV, or by 0.3 for an early metal's d and 0.7 for a metal's p."}, "notes": ["Our DFT code projects the states on free atoms' orbitals, made orthogonal by Löwdin's method, and our own script averages over energy, so counts and shares are approximate.", "A shell's centre is the mean energy of the middle 80% of its filled states, over all its element's atoms, and its marks are the means around their 10% and 90% points. Its count includes its share of the bonds, so a formally empty shell has one too.", "Energies are from the Fermi level, and states are counted down to −17 eV. A shell may have gaps between its marks, so its centre is a mean and needn't be a level. Weight in a distant band can pull a mark far out, and the centre too.", "Densities of states are of both spins, and are converged to about 5%, except beside narrow peaks and in dips. Those at the Fermi level are averaged over about 0.1 eV, so beside a steep edge they take in its tail.", "The rest of the states lies in shells that aren't named, such as most elements' outer s, or in no orbital, as between the atoms.", "These states are calculated without spin–orbit coupling, which would split Bi 6p and Sb 5p."], "values": {"filled_shells": {"Bi 6s": {"electrons_per_atom": 1.9, "centre_eV": -10.59, "lower_mark_eV": -14.0, "upper_mark_eV": -2.7}, "Bi 6p": {"electrons_per_atom": 2.2, "centre_eV": null, "lower_mark_eV": null, "upper_mark_eV": -1.5}, "Sb 5s": {"electrons_per_atom": 1.9, "centre_eV": -8.15, "lower_mark_eV": -13.4, "upper_mark_eV": -0.5}, "Sb 5p": {"electrons_per_atom": 2.3, "centre_eV": null, "lower_mark_eV": null, "upper_mark_eV": -2.6}, "S 3p": {"electrons_per_atom": 4.6, "centre_eV": -2.81, "lower_mark_eV": -6.0, "upper_mark_eV": -0.6}}, "states_at_the_fermi_level_per_eV_per_atom": 0.72, "mean_states_per_eV_per_atom_in_ranges_from_the_fermi_level": {"−1.5 to 0 eV": 0.44, "−0.3 to 0 eV": 0.66, "0 to 0.3 eV": 0.25, "0 to 1.5 eV": 0.05}, "shares_at_the_fermi_level_percent": {"S 3p": 71, "Sb 5s": 17, "Sb 5p": 4, "Bi 6s": 3, "Bi 6p": 1, "the rest": 3}, "states_at_the_fermi_level_per_eV_per_atom_of_its_element": {"Bi 6s": 0.32, "Bi 6p": 0.066, "Sb 5s": 0.4, "Sb 5p": 0.097, "S 3p": 0.84}}, "structure": {"cell": {"a": 11.334}, "sites": [["Bi", "4a", 0, 0, 0], ["Sb", "16e", 0.3826, 0.3826, 0.3826], ["S", "16e", 0.1335, 0.1335, 0.1335], ["S", "16e", 0.6159, 0.6159, 0.6159]], "relaxed_in": "r²SCAN+rVV10", "starting_structure": "a calculated one from the Alexandria database"}, "ground_state": {"method": "r²SCAN+rVV10", "program": "our DFT code", "energy_above_hull_meV_per_atom": 155, "magnetic_order": "none"}, "notes_on_the_results": {"notes": ["Part of Bi 6p lies far down, among the s bands, which pull its lower mark down to −12.5 eV, and can pull its centre too, which comes out at −4.67 eV, so neither is given as a value.", "Part of Sb 5p lies far down, among the s bands, which pull its lower mark down to −13.0 eV, and can pull its centre too, which comes out at −5.05 eV, so neither is given as a value.", "Within 1.5 eV of the Fermi level the density of states, per eV and atom and averaged over about 0.1 eV, is highest (0.87) at −0.45 eV. It stays above half of that from −0.72 to +0.08 eV. Unaveraged, it is under 0.002, as in a gap or a very light band, from about +0.13 to +1.53 eV.", "The remaining notes are on the crystal's structure and ground state.", "The ground state's Fermi level lies about 0.1 eV below a gap of about 1.5 eV, with 1 hole between them for every 13 atoms."]}, "run_times": {"this_property": ["Our DFT code, r²SCAN+rVV10 single point with density of states (13 atoms, 6×6×6 k-mesh, 10×10×10 k-mesh for the density of states): 24 s on 16 vCPUs (AMD EPYC)."]}}